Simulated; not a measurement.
{"formula": "Ba8P5At", "space_group": "I-4", "property": "relaxed structure and formation energy", "method": {"name": "r²SCAN+rVV10", "program": "our DFT code", "known_error": "On compounds with a large volume per atom in our tests, it missed measured formation enthalpies by 0.06 eV per atom and volumes by 1.7% on average."}, "notes": ["A learned potential took the relaxation's first steps, and DFT finished it. No distortion of lower symmetry was looked for, except any that an order of spins or orbitals brings, so the crystal may be unstable against one.", "The values with spin–orbit coupling rest on a further run, with no atom moved. All the others leave it out. In our tests on six compounds, our DFT code and VASP differed by 0.01 eV per atom on average in the coupling's effect on the formation energy.", "The hull is built from a list of measured and predicted phases of these elements, in the same method. Most of those were relaxed by a learned potential and then loosely by DFT, which in a few left the potential's cell as it was.", "A label such as Ba1 counts that element's sites, in the structure's order.", "Our list of phases has no other structure of this formula, so none was compared.", "Nearly all the compounds of At from which the hull is built are copies of like elements' compounds, so a missing competing phase is likelier than usual.", "Spin–orbit coupling, left out unless a result names it, is strong in At. In our r²SCAN tests it raised four astatides' formation energies by 0.2 eV per At atom, lowered KAtF₄'s by as much, and narrowed the astatides' gaps by up to 0.9 eV.", "Astatine has no stable isotope, so this crystal is radioactive.", "The gap in r²SCAN+rVV10 is typically 20 to 30% too narrow, by our tests."], "values": {"formation_energy_eV_per_atom": -1.37, "energy_above_hull_meV_per_atom": 0, "band_gap_eV": 1.39, "gap_is_direct": true, "least_direct_gap_eV": 1.39, "density_g_per_cm3": 5.02, "volume_Å3_per_atom": 34.56, "magnetic_order": "none", "formation_energy_with_spin_orbit_eV_per_atom": -1.354, "band_gap_with_spin_orbit_eV": 1.35, "least_direct_gap_with_spin_orbit_eV": 1.35, "dimensions_of_bonding": 3, "is_polar": false, "nearest_neighbours_Å": {"Ba–P": 3.16, "Ba–At": 3.53}, "neighbours": {"Ba1": "5 P at 3.16 to 3.82 Å, 1 Ba at 3.71 Å and 1 At at 3.73 Å", "Ba2": "5 P at 3.20 to 3.56 Å and 1 At at 3.53 Å [BaP₅At octahedron, uneven bonds, angles 80 to 111°]", "P1": "8 Ba (4 at 3.17 and 4 at 3.56 Å)", "P2": "8 Ba at 3.16 to 3.82 Å", "At": "8 Ba (4 at 3.53 and 4 at 3.73 Å)"}, "shortest_distances_of_other_pairs_Å": {"Ba–Ba": 3.58}, "lowest_mixture_of_other_formulas": [{"formula": "Ba3P2", "space_group": "I-42d", "share_of_atoms": 0.714, "formation_energy_eV_per_atom": -1.259, "structure_is_from": "the Materials Project"}, {"formula": "Ba2PAt", "space_group": "R-3m", "share_of_atoms": 0.286, "formation_energy_eV_per_atom": -1.611, "structure_is_by_analogy": true}], "energy_above_that_mixture_meV_per_atom": -11}, "structure": {"cell": {"a": 9.927, "c": 9.82}, "sites": [["Ba", "8g", 0.0635, 0.3056, 0.9314], ["Ba", "8g", 0.0836, 0.1598, 0.3129], ["P", "2a", 0, 0, 0], ["P", "8g", 0.1346, 0.2437, 0.6238], ["At", "2c", 0, 0.5, 0.25]], "relaxed_in": "r²SCAN+rVV10", "before_relaxation": {"source": "a guess, made by putting other elements into another crystal's structure, with its cell estimated from like compounds, by learned potentials and a fit to DFT's volumes", "space_group": "I-4", "cell": {"a": 9.922, "c": 9.859}, "sites": [["Ba", "8g", 0.0646, 0.3043, 0.9295], ["Ba", "8g", 0.081, 0.1607, 0.3141], ["P", "2a", 0, 0, 0], ["P", "8g", 0.1332, 0.2438, 0.6223], ["At", "2c", 0, 0.5, 0.25]]}}, "notes_on_the_results": {"notes": ["Through its 5 P, Ba1 shares faces with 2 Ba, edges with 8 Ba, and corners with 13 Ba (Ba–P–Ba 97 to 165°). Through its 5 P, Ba2 shares faces with 3 Ba, edges with 5 Ba, and corners with 16 Ba (Ba–P–Ba 96 to 165°). That count leaves out At.", "The formation energy is relative to bcc Ba, black P (measured enthalpies usually start from red P or else from white P, which lies higher) and solid At₂ (a calculated form, as the solid has never been made).", "The relaxed crystal is itself among the listed phases, one built by analogy with a form of Ba₈P₅Br.", "No moments survive from a start with parallel spins.", "The band gap is direct, at Γ."]}, "run_times": {"relaxation_and_ground_state": ["The learned potential PET-MAD, first guess at the structure, which DFT may not use (14 atoms): 12 s on 4 vCPUs (Intel Xeon).", "Our DFT code, r²SCAN+rVV10 single point, 2 runs (14 atoms): 28 s (16 k-points) and 1.9 min (3×3×3 k-mesh, spin-polarised) on 4 vCPUs (Intel Xeon).", "Our DFT code, r²SCAN+rVV10 single point (14 atoms, 96 k-points): 20 s on 16 vCPUs (Intel Xeon).", "Our DFT code, r²SCAN+rVV10 relaxation (14 atoms, 3×3×3 k-mesh, 7 steps): 48 s on 16 vCPUs (Intel Xeon).", "Our DFT code, r²SCAN+rVV10 single point with band energies (14 atoms, 3×3×3 k-mesh, bands at 34 k-points): 24 s on 16 vCPUs (Intel Xeon).", "Our DFT code, r²SCAN+rVV10 single point with band energies (14 atoms, 3×3×3 k-mesh, bands at 3 k-points): 48 s on 4 vCPUs (Intel Xeon).", "Our DFT code, r²SCAN+rVV10+SOC single point with band energies (14 atoms, 16 k-points, bands at 8 k-points): 70 s on 16 vCPUs (Intel Xeon).", "Together these used 57 vCPU-minutes."]}}